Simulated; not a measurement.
{"material": "amorphous SiO₂/largely crystalline HfO₂ with an oxide layer of 75% Ba and 25% La", "family": "dipole layers between amorphous silica and largely crystalline hafnia", "design": {"dopant": "Ba", "codopant": "La", "share": 25}, "added_cations_1e14_per_cm2": {"Ba": 5.44, "La": 1.81}, "method": "Learned potentials made this structure. NEP89 quenched the two films, and PET-MAD relaxed them, and then, with every mass set to 25 u, melted the middle of the stack at 5000 K, held it at 3200 K for 4.5 ps, cooled it to 1400 K in 9 ps and then to 100 K, and relaxed it. r²SCAN at 500 eV (PAW, Γ point, dipole correction) then relaxed it for up to 12 steps, towards 0.12 eV/Å. Atoms tagged 0 stayed where the potentials put them, and those tagged 2 moved as one body. The undoped stacks' and crystalline oxides' values were calculated beforehand in the DFT code, with the same PAW files. A threshold shift is the vacuum step of a blank, which is the same stack with a layer of HfO₂, less this stack's.", "check_against_measurements": "This method missed its check: for six elements, differences between mean shifts were 0.32 V off, where 0.25 was allowed and predicting no change gives 0.44. That supports a large change's direction, and not its size. The other quantities are unchecked. No measured shift was compared for Ba.", "limits": "There is no silicon channel, gate metal or fixed charge, and the layer was put at the interface by hand. The potentials have no explicit long-range electrostatics. PET-MAD's energies favour large dipoles more than r²SCAN's do, so it probably exaggerates differences between layers. The slab's free faces can set its gap. The melt's height is fixed by an assumed volume for each oxide, which the added thickness mostly repeats.", "note": "This is one small glass. Its step scatters from glass to glass by 0.6 to 1.2 V, depending on the layer, so only the mean of many is a prediction. A state's shares are as the DFT code divides it among the atoms, and another division would give other shares.", "zero_of_the_shifts": "The blank only adds HfO₂ to HfO₂, which should shift nothing, yet its vacuum step lies 0.26 ± 0.05 V from that of the stack with no layer, for an unknown cause. So the zero of these shifts is unsure by about that much, and those from the blank were mostly more negative than the measured ones.", "threshold_shift_of_all_cells_V": {"mean": -1.266, "standard_error": 0.076, "cells": 128, "mean_from_the_stack_with_no_layer": -1.001}, "r2SCAN": {"vacuum_step_hafnia_less_silica_eV": -0.222, "slab_gap_eV": 3.872, "highest_filled_state_shares": {"O": 0.92, "Si": 0.0, "Hf": 0.02, "La": 0.02, "Ba": 0.03}, "lowest_empty_state_shares": {"O": 0.64, "Si": 0.2, "Hf": 0.01, "La": 0.02, "Ba": 0.13}, "threshold_shift_V": -1.068, "largest_force_left_eV_per_angstrom": 0.097, "dopants": {"Ba": {"effective_coordination_number": 4.9, "oxygen_bond_angstrom": 2.671, "share_of_its_oxygens_on_Si": 0.46, "share_of_its_oxygens_on_Hf": 0.54}, "La": {"effective_coordination_number": 4.71, "oxygen_bond_angstrom": 2.35, "share_of_its_oxygens_on_Si": 0.0, "share_of_its_oxygens_on_Hf": 0.91}}, "Si_O_Si_bridges": 45, "oxygens_on_one_Si": 6, "O_O_bonds": 0}, "structure_from_the_learned_potentials": {"cell_angstrom": [10.5, 10.5, 30.0], "elements": "O Si O Si O O O Si Si Si Si O O O O O O O Si O O O O O O O O Si Si O O O Si Si Si Si O O O O O Si O Si Si O O Si O O O Si Si Si O O Si O O O O O O O O O O Si Si O O Si O O O Hf Hf O O O O Hf Hf O O Hf O O O Hf Hf O Hf O O O O O O Hf Hf Hf O Hf Hf O O O O O O O O O Hf Hf Hf O O O O Hf Hf O O O Hf O O Hf O Hf Hf O Hf O O O O Hf O O O O O La O La O Ba O O Ba O O Ba O Ba Ba O Ba", "tags": "00011100100010000111001100100010110000110000111000011111110011111011111012211122112222122111112111222211121111111112222122222211112121212212222211111111111111111", "positions_angstrom": [[5.39, 8.342, 5.953], [2.246, 3.444, 6.036], [2.34, 6.485, 8.021], [3.395, 8.779, 11.067], [9.149, 5.312, 10.801], [6.632, 9.156, 12.688], [1.194, 2.421, 5.319], [0.856, 8.887, 6.535], [7.794, 4.649, 10.172], [4.861, 2.137, 6.651], [2.404, 6.354, 6.391], [0.125, 1.775, 7.644], [10.149, 9.736, 10.275], [1.341, 10.381, 6.097], [5.27, 7.155, 8.268], [6.27, 3.005, 6.663], [5.158, 4.375, 8.511], [3.089, 3.671, 10.173], [0.999, 0.289, 10.672], [5.999, 6.577, 13.118], [3.773, 2.955, 5.744], [7.704, 4.504, 8.547], [8.764, 10.479, 13.041], [4.051, 5.566, 11.636], [3.962, 6.274, 6.023], [1.108, 8.76, 8.132], [2.434, 7.648, 10.342], [6.443, 4.4, 7.516], [5.823, 9.786, 6.566], [7.312, 9.922, 5.977], [7.705, 0.114, 10.626], [1.628, 7.661, 5.796], [5.617, 5.485, 12.009], [6.361, 2.724, 11.675], [0.986, 2.712, 8.624], [5.941, 8.342, 9.124], [6.418, 5.698, 6.524], [5.719, 9.681, 8.195], [2.457, 10.086, 10.598], [3.03, 4.093, 17.014], [4.353, 1.982, 8.202], [0.433, 1.247, 6.14], [5.031, 0.62, 6.093], [8.786, 10.09, 6.53], [10.31, 0.337, 13.539], [4.909, 8.622, 10.381], [3.364, 8.64, 12.628], [1.553, 7.498, 9.034], [9.752, 8.802, 6.267], [9.444, 0.815, 5.678], [1.853, 4.984, 5.701], [2.797, 4.472, 11.631], [0.151, 5.219, 10.174], [6.743, 7.914, 13.801], [0.634, 0.753, 12.174], [2.689, 3.836, 13.067], [7.396, 10.482, 12.202], [5.28, 2.483, 10.527], [0.121, 3.906, 9.271], [8.699, 10.322, 8.145], [7.587, 8.345, 9.508], [6.578, 5.599, 10.701], [5.922, 3.975, 12.646], [0.21, 6.689, 9.483], [1.22, 1.635, 9.814], [2.088, 3.343, 7.635], [1.301, 5.187, 11.316], [8.588, 9.709, 9.611], [4.407, 3.158, 9.336], [7.712, 3.198, 10.906], [6.586, 1.375, 12.56], [5.295, 6.881, 6.666], [8.471, 9.365, 19.961], [7.806, 0.55, 24.677], [7.477, 9.3, 22.864], [4.587, 9.315, 20.491], [5.487, 8.788, 17.041], [0.78, 7.564, 21.123], [10.246, 0.555, 24.626], [4.949, 9.306, 22.667], [5.784, 8.283, 15.044], [5.053, 5.754, 20.553], [1.115, 4.05, 23.152], [2.555, 4.048, 24.679], [4.996, 7.554, 24.626], [8.951, 5.8, 24.252], [5.306, 0.223, 16.436], [7.805, 4.05, 24.681], [2.228, 2.3, 22.865], [4.777, 2.226, 20.498], [10.182, 2.567, 20.559], [0.699, 2.698, 18.772], [7.407, 7.608, 19.324], [6.06, 0.56, 21.016], [2.556, 0.549, 24.678], [1.53, 7.664, 16.492], [9.261, 6.859, 19.242], [3.523, 0.458, 20.617], [7.478, 2.301, 22.865], [3.7, 5.799, 24.254], [3.701, 9.298, 24.252], [6.365, 4.051, 23.154], [1.123, 4.081, 21.025], [0.02, 5.773, 20.463], [10.344, 9.229, 20.516], [2.228, 9.3, 22.864], [3.723, 4.312, 20.17], [6.322, 5.916, 19.029], [0.905, 8.945, 18.851], [6.03, 9.282, 19.021], [1.434, 5.888, 18.92], [7.35, 7.933, 17.338], [8.499, 1.801, 20.058], [3.75, 7.425, 20.107], [4.475, 1.992, 17.065], [1.114, 0.55, 23.153], [8.951, 2.3, 24.254], [10.246, 4.055, 24.623], [10.2, 2.307, 22.668], [6.044, 3.952, 21.06], [7.806, 7.55, 24.678], [1.115, 7.55, 23.151], [8.951, 9.3, 24.253], [2.555, 7.548, 24.677], [10.199, 9.309, 22.667], [10.199, 5.809, 22.667], [7.363, 0.504, 19.181], [3.426, 2.24, 18.864], [9.175, 4.323, 20.303], [2.279, 4.01, 18.83], [2.228, 5.798, 22.864], [2.522, 7.63, 18.219], [6.365, 7.55, 23.153], [3.584, 9.413, 18.301], [6.364, 0.549, 23.152], [9.686, 5.102, 16.372], [7.478, 5.799, 22.866], [10.246, 7.555, 24.623], [6.218, 7.582, 21.059], [3.7, 2.299, 24.254], [4.95, 2.306, 22.67], [4.995, 4.054, 24.625], [4.996, 0.551, 24.625], [4.949, 5.808, 22.669], [0.423, 9.445, 14.058], [9.724, 7.156, 16.645], [0.603, 0.57, 20.855], [1.858, 0.558, 18.501], [5.712, 3.184, 16.109], [1.126, 3.419, 15.252], [8.207, 0.772, 17.491], [10.162, 1.521, 14.576], [7.794, 3.926, 18.223], [4.208, 7.241, 17.082], [5.876, 1.958, 18.775], [10.239, 7.608, 12.543], [2.702, 1.297, 16.364], [2.871, 9.486, 14.919], [4.578, 5.325, 15.38], [8.27, 7.554, 14.124], [7.535, 1.422, 15.314]]}, "structure_after_r2SCAN": {"cell_angstrom": [10.5, 10.5, 30.0], "elements": "O Si O Si O O O Si Si Si Si O O O O O O O Si O O O O O O O O Si Si O O O Si Si Si Si O O O O O Si O Si Si O O Si O O O Si Si Si O O Si O O O O O O O O O O Si Si O O Si O O O Hf Hf O O O O Hf Hf O O Hf O O O Hf Hf O Hf O O O O O O Hf Hf Hf O Hf Hf O O O O O O O O O Hf Hf Hf O O O O Hf Hf O O O Hf O O Hf O Hf Hf O Hf O O O O Hf O O O O O La O La O Ba O O Ba O O Ba O Ba Ba O Ba", "tags": "00011100100010000111001100100010110000110000111000011111110011111011111012211122112222122111112111222211121111111112222122222211112121212212222211111111111111111", "positions_angstrom": [[5.39, 8.342, 5.953], [2.246, 3.444, 6.036], [2.34, 6.485, 8.021], [3.397, 8.806, 11.017], [9.155, 5.352, 10.779], [6.673, 9.348, 12.563], [1.194, 2.421, 5.319], [0.856, 8.887, 6.535], [7.796, 4.712, 10.163], [4.861, 2.137, 6.651], [2.404, 6.354, 6.391], [0.125, 1.775, 7.644], [10.198, 9.697, 10.21], [1.341, 10.381, 6.097], [5.27, 7.155, 8.268], [6.27, 3.005, 6.663], [5.158, 4.375, 8.511], [3.066, 3.672, 10.099], [1.053, 0.22, 10.605], [5.935, 6.778, 12.954], [3.773, 2.955, 5.744], [7.704, 4.504, 8.547], [8.869, 10.678, 13.128], [4.034, 5.603, 11.528], [3.962, 6.274, 6.023], [1.108, 8.76, 8.132], [2.408, 7.654, 10.352], [6.443, 4.4, 7.516], [5.823, 9.786, 6.566], [7.312, 9.922, 5.977], [7.867, 0.243, 10.646], [1.628, 7.661, 5.796], [5.594, 5.598, 11.928], [6.363, 2.831, 11.692], [0.986, 2.712, 8.624], [5.941, 8.342, 9.124], [6.418, 5.698, 6.524], [5.719, 9.681, 8.195], [2.538, 10.095, 10.394], [3.475, 4.483, 16.904], [4.353, 1.982, 8.202], [0.433, 1.247, 6.14], [5.031, 0.62, 6.093], [8.786, 10.09, 6.53], [10.479, 0.304, 13.605], [4.906, 8.592, 10.371], [3.273, 8.721, 12.577], [1.553, 7.498, 9.034], [9.752, 8.802, 6.267], [9.444, 0.815, 5.678], [1.853, 4.984, 5.701], [2.811, 4.477, 11.555], [0.147, 5.23, 10.16], [6.864, 8.043, 13.563], [0.809, 0.394, 12.183], [2.749, 3.776, 12.95], [7.533, 10.649, 12.225], [5.275, 2.525, 10.557], [0.121, 3.906, 9.271], [8.699, 10.322, 8.145], [7.57, 8.407, 9.537], [6.572, 5.679, 10.627], [5.931, 4.118, 12.611], [0.211, 6.684, 9.444], [1.168, 1.644, 9.848], [2.088, 3.343, 7.635], [1.316, 5.201, 11.278], [8.617, 9.733, 9.627], [4.414, 3.158, 9.335], [7.709, 3.273, 10.904], [6.684, 1.519, 12.589], [5.295, 6.881, 6.666], [9.121, 9.745, 19.772], [8.482, 0.937, 24.566], [8.154, 9.687, 22.752], [5.349, 9.688, 20.49], [6.037, 9.143, 16.872], [1.409, 7.949, 21.01], [10.923, 0.942, 24.515], [5.626, 9.693, 22.556], [6.066, 8.425, 14.924], [5.708, 6.167, 20.435], [1.792, 4.437, 23.041], [3.231, 4.436, 24.568], [5.672, 7.941, 24.514], [9.628, 6.187, 24.141], [6.004, 0.62, 16.254], [8.482, 4.437, 24.57], [2.905, 2.687, 22.753], [5.492, 2.642, 20.364], [10.818, 2.934, 20.447], [1.334, 3.034, 18.659], [8.031, 8.012, 19.14], [6.741, 0.954, 20.901], [3.232, 0.936, 24.567], [2.271, 7.854, 16.333], [9.866, 7.216, 19.114], [4.209, 0.759, 20.38], [8.154, 2.688, 22.754], [4.377, 6.186, 24.142], [4.378, 9.685, 24.141], [7.042, 4.438, 23.042], [1.779, 4.464, 20.895], [0.648, 6.158, 20.354], [10.983, 9.607, 20.393], [2.904, 9.687, 22.753], [4.38, 4.776, 20.018], [7.008, 6.289, 18.949], [1.542, 9.308, 18.718], [6.6, 9.687, 18.856], [2.037, 6.274, 18.818], [7.963, 8.363, 17.17], [9.155, 2.151, 19.905], [4.412, 7.912, 20.007], [5.101, 2.317, 16.938], [1.791, 0.937, 23.042], [9.628, 2.687, 24.143], [10.923, 4.442, 24.511], [10.877, 2.694, 22.557], [6.692, 4.334, 20.927], [8.483, 7.937, 24.567], [1.792, 7.937, 23.039], [9.627, 9.687, 24.142], [3.232, 7.935, 24.565], [10.876, 9.696, 22.555], [10.876, 6.196, 22.556], [8.023, 0.877, 18.982], [4.107, 2.672, 18.769], [9.826, 4.681, 20.212], [2.88, 4.385, 18.748], [2.904, 6.185, 22.753], [3.197, 7.974, 18.092], [7.042, 7.937, 23.041], [4.104, 9.77, 17.684], [7.041, 0.936, 23.041], [10.239, 5.501, 16.18], [8.155, 6.186, 22.755], [10.923, 7.942, 24.512], [6.904, 7.998, 20.941], [4.377, 2.686, 24.143], [5.627, 2.693, 22.559], [5.672, 4.441, 24.514], [5.673, 0.938, 24.513], [5.626, 6.196, 22.557], [0.433, 9.43, 14.316], [10.432, 7.548, 16.588], [1.267, 0.933, 20.736], [2.575, 0.918, 18.479], [6.232, 3.6, 16.021], [1.568, 3.564, 15.297], [8.854, 1.247, 17.312], [10.615, 1.623, 14.454], [8.429, 4.313, 18.137], [4.97, 7.443, 17.271], [6.542, 2.335, 18.638], [10.615, 7.63, 12.568], [3.299, 1.688, 16.262], [3.159, 9.892, 14.842], [5.022, 5.763, 15.435], [8.381, 7.597, 13.636], [8.071, 1.969, 15.164]]}, "run_times": ["melt and quench of 2 cells with the learned potential PET-MAD, 64 runs (161 atoms): 2,527 to 5,559 s each on 4 vCPUs (AMD EPYC, Intel Xeon).", "r²SCAN relaxation, 128 runs (161 atoms): 138 to 1,475 s each on 16 vCPUs (AMD EPYC, Intel Xeon).", "HSE06 single point, 4 runs (161 atoms): 414 to 770 s each on 16 vCPUs (AMD EPYC, Intel Xeon)."]}